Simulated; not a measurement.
{"formula": "MgMn4GaC2", "space_group": "P-6m2", "property": "Bader charges", "method": {"name": "r²SCAN, with Bader's analysis of the density", "program": "our DFT code", "known_error": "In our tests on over 100 crystals, our DFT code's and VASP's mean charges of an element differed by 0.01 e in the median, and by about 0.3 e at most, in perchlorates, where our DFT code's match a calculation with all the electrons."}, "notes": ["Sites are numbered by element in the order of the structure's list, and are given only where an element's atoms differ by 0.05 e or more.", "A Bader charge is not an oxidation state: in a salt it's usually smaller, and in an alloy it also counts how the atoms share the space.", "Our own script averages the atoms' charges, and gives any maximum of the density on a bond between two like atoms of a non-metal or metalloid to those atoms.", "Electrons between the atoms, as in an electride, count as an atom's unless the density has a maximum there.", "The remaining notes are on the crystal's structure and ground state.", "r²SCAN can give a metal moments that are too large, or that the real one lacks, and can choose the wrong order."], "structure": {"cell": {"a": 2.928, "c": 13.023}, "sites": [["Mg", "1a", 0, 0, 0], ["Mn", "2g", 0, 0, 0.3427], ["Mn", "2h", "1/3", "2/3", 0.1816], ["Ga", "1d", "1/3", "2/3", 0.5], ["C", "2i", "2/3", "1/3", 0.2596]], "relaxed_in": "r²SCAN", "starting_structure": "a calculated one from the Open Quantum Materials Database"}, "values": {"mean_charges_e": {"Mg": 1.4, "Mn": 0.44, "Ga": -0.33, "C": -1.41}, "charges_of_unlike_sites_e": {"Mn1": 0.85, "Mn2": 0.03}, "mean_basin_volumes_Å3": {"Mg": 7.0, "Mn": 13.4, "Ga": 16.7, "C": 9.8}}, "ground_state": {"method": "r²SCAN", "program": "our DFT code", "energy_above_hull_meV_per_atom": 28, "magnetic_order": "antiferromagnetic"}, "run_times": {"this_property": ["Our DFT code, r²SCAN single point with Bader charges (8 atoms, 1,156 k-points, spin-polarised): 34 s on 16 vCPUs (AMD EPYC)."]}}